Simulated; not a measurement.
{"formula": "La3AgGeS7", "space_group": "P6_3", "property": "surface energy and band edges", "of": {"face": "(1 0 -1 0)", "termination": "half a plane of Ag, with S at 0.83 Å beneath it as cut"}, "method": {"name": "r²SCAN on a slab, with HSE06 for the band edges that are marked so", "program": "dft", "known_error": "In our tests on ten faces, ionisation energies were on average 0.4 eV off in HSE06 and 0.8 in r²SCAN, and up to 1.1 and 1.7 too low (MgO), and seven faces' affinities 0.3 and 0.4 eV off on average, and up to 0.9 and 1.2; the surface energy is untested."}, "notes": ["The cut leaves half of one plane on each side, and a face that ends in a whole plane can have very different values.", "The cut breaks 9.7 La–S (2.98 to 3.11 Å) and 3.2 Ag–S (2.45 Å) bonds per nm², besides 6.5 Ag–La (3.33 Å) and 3.2 Ag–Ag (2.94 Å) contacts, for the two new faces together.", "The slab is bare and stoichiometric. A learned potential (PET-OMat) chose its cut and starting positions, from which r²SCAN relaxed it, with its middle held. A reconstruction may have been missed.", "The remaining notes are on the crystal's structure and ground state.", "r²SCAN puts Cu's and Ag's filled d levels too high, so such a compound's gap is typically 0.6 to 1.1 eV too narrow, and can close."], "structure": {"cell": {"a": 10.502, "c": 5.877}, "sites": [["Ag", "2a", 0, 0, 0], ["La", "6c", 0.1238, 0.359, 0.0424], ["Ge", "2b", "1/3", "2/3", 0.6284], ["S", "2b", "1/3", "2/3", 0.2566], ["S", "6c", 0.0908, 0.2646, 0.5275], ["S", "6c", 0.1114, 0.5892, 0.7787]], "relaxed_in": "r²SCAN", "starting_structure": "a calculated one from the Materials Project", "slab": {"atoms": 72, "thickness_A": 27.3, "surface_cell": {"a": 5.88, "b": 10.5, "gamma": 90.0}}}, "values": {"surface_energy_J_per_m2": 0.69, "ionisation_energy_eV": 5.1, "electron_affinity_eV": 2.81, "ionisation_energy_hse06_eV": 5.41, "electron_affinity_hse06_eV": 2.59, "gap_at_face_eV": 2.29, "tensile_surface_stress_averaged_over_directions_N_per_m": 1.0, "outer_atoms_move_out_from_slab_middle_A": {"Ag": -0.16}}, "ground_state": {"method": "r²SCAN", "program": "dft", "energy_above_hull_meV_per_atom": 0, "magnetic_order": "none"}, "notes_on_the_results": {"notes": ["Another cut of this face gives 0.63 J/m²."]}, "run_times": {"this_property": ["The learned potential PET-OMat, first guess at the structure, which DFT may not use (24 atoms): 10 s on 4 vCPUs (AMD EPYC).", "The learned potential PET-OMat, screening and relaxations of candidate slabs, 5 runs (at most 128 atoms): from 64 s (1 face) to 5.6 min (13 faces) on 16 vCPUs, summing to 12 min.", "r²SCAN relaxation in a fixed cell, 8 runs (cell with vacuum): from 46 s (48 atoms, 3 k-points, 8 steps) to 82 s (72 atoms, 6 k-points, 5 steps) on 16 vCPUs (AMD EPYC), summing to 8.0 min.", "r²SCAN single point, 25 runs: from 21 s (48 atoms, 3 k-points, cell with vacuum) to 16 min (120 atoms, 25 k-points, cell with vacuum) on 16 vCPUs (AMD EPYC), summing to 55 min.", "r²SCAN single point, 5 runs (24 atoms): from 25 s (20 k-points) to 52 s (40 k-points) on 4 vCPUs (AMD EPYC), summing to 3.2 min.", "r²SCAN single point (120 atoms, 30 k-points, cell with vacuum): 7.7 min on 32 vCPUs (AMD EPYC).", "r²SCAN single point with band energies, 4 runs (72 atoms, 8 k-points, cell with vacuum): from 2.3 min to 2.8 min (both of those: bands at 13 k-points) on 16 vCPUs (AMD EPYC), summing to 10 min.", "r²SCAN single point with band energies, 2 runs (24 atoms, bands at 1 k-point): 22 s (16 k-points) and 36 s (36 k-points) on 4 vCPUs (AMD EPYC).", "HSE06 single point with band energies (24 atoms, 36 k-points, bands at 4 k-points): 54 s on 32 vCPUs (AMD EPYC).", "HSE06 single point, 4 runs (48 atoms, cell with vacuum): from 17 min (3 k-points) to 50 min (6 k-points) on 16 vCPUs (AMD EPYC), summing to 2.2 h.", "Together these used 63 vCPU-hours.", "These runs were for 10 cuts of its faces together."]}}